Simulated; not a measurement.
{"formula": "PbSO3", "space_group": "Pnma", "property": "Bader charges", "method": {"name": "r²SCAN, with Bader's analysis of the density", "program": "our DFT code", "known_error": "In our tests on over 100 crystals, our DFT code's and VASP's mean charges of an element differed by 0.01 e in the median, and by about 0.3 e at most, in perchlorates, where our DFT code's match a calculation with all the electrons."}, "notes": ["A Bader charge is not an oxidation state: in a salt it's usually smaller, and in an alloy it also counts how the atoms share the space.", "Our own script averages the atoms' charges, and gives any maximum of the density on a bond between two like atoms of a non-metal or metalloid to those atoms.", "The values leave out spin–orbit coupling.", "The remaining notes are on the crystal's structure and ground state.", "The gap in r²SCAN is typically 20 to 30% too narrow, by our tests.", "With spin–orbit coupling a gap in r²SCAN is usually too narrow, so it needn't be nearer the real one than the gap without."], "values": {"mean_charges_e": {"Pb": 1.52, "S": 2.59, "O": -1.37}, "mean_basin_volumes_Å3": {"Pb": 21.0, "S": 10.8, "O": 14.1}}, "structure": {"cell": {"a": 7.925, "b": 5.499, "c": 6.81}, "sites": [["Pb", "4c", 0.1863, 0.25, 0.1377], ["S", "4c", 0.0342, 0.25, 0.6484], ["O", "4c", 0.1889, 0.25, 0.5155], ["O", "8d", 0.0611, 0.0296, 0.7845]], "relaxed_in": "r²SCAN", "starting_structure": "a calculated one from the Materials Project"}, "ground_state": {"method": "r²SCAN", "program": "our DFT code", "energy_above_hull_meV_per_atom": 98, "magnetic_order": "none"}, "run_times": {"this_property": ["Our DFT code, r²SCAN single point with Bader charges (20 atoms, 120 k-points): 44 s on 4 vCPUs (Intel Xeon)."]}}